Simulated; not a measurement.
{"formula": "PaUTi2O8", "space_group": "P1", "property": "effective masses", "method": {"name": "r²SCAN+U without spin–orbit coupling or phonons, as the bare bands' conductivity masses, averaged over each edge's carriers at 300 K", "program": "The DFT code and BoltzTraP2 26.3.1"}, "notes": ["A carrier's mass is the harmonic mean over directions.", "The distance to the next band is the least at one k-point, among the states within 0.1 eV of the edge.", "The moments are held in their order, which a real crystal may have lost at 300 K. Another order, even of nearly the same energy, can halve or double a heavy mass.", "Values are capped at 50 mₑ. A heavier mass is only rough, and the interpolation's noise can make it far too light.", "These masses can depend strongly on the U, and with the same U two codes differed by a quarter in one of our tests. Real carriers in such a crystal may hop as small polarons, which are left out.", "In reality an actinide's 5f bands are much changed by spin–orbit coupling and by correlation, which are left out, so the figures for any edge that is made of them are only a rough guide.", "The remaining notes are on the crystal's structure and ground state.", "Few compounds of Pa have been made, so a missing competing phase is likelier than usual.", "The ground state's moments on uranium are the spins alone, without the orbital moments that spin–orbit coupling brings. The real moments on uranium, and their order, may be quite different, or they may vanish.", "In our tests on oxides, the gap in r²SCAN with a U missed measured ones by 0.5 eV on average, and was about as often too wide as too narrow.", "r²SCAN+U can choose the wrong magnetic order, or give one to a crystal that really has none.", "With a U, an order of the d orbitals can distort a crystal far more than it really does."], "caution": "Some of these results are doubtful; see the notes after them.", "values": {"electron_mass_mₑ": 9.1, "electron_masses_by_direction_mₑ": {"at 11° from a": 4.3, "at 4° from b": 13, "at 2° from the normal to the ab plane": "over 50"}, "electron_density_of_states_mass_mₑ": 13, "effective_density_of_conduction_states_at_300_K_per_cm3": 1.2e+21, "distance_to_the_next_conduction_band_of_its_spin_eV": 0.01, "hole_mass_mₑ": 25, "hole_masses_by_direction_mₑ": {"along a": 10, "at 20° from c": "over 50", "normal to the ac plane": "over 50"}, "hole_density_of_states_mass_mₑ": 18, "effective_density_of_valence_states_at_300_K_per_cm3": 1.9e+21, "distance_to_the_next_valence_band_of_its_spin_eV": 0.48}, "structure": {"cell": {"a": 5.061, "b": 5.312, "c": 6.433, "alpha": 111.45, "beta": 109.24, "gamma": 97.85}, "sites": [["Pa", "1a", 0, 0, 0], ["U", "1a", 0.7623, 0.2653, 0.5382], ["Ti", "1a", 0.222, 0.7263, 0.4511], ["Ti", "1a", 0.5412, 0.5421, 0.0902], ["O", "1a", 0.0772, 0.6984, 0.6942], ["O", "1a", 0.1848, 0.2696, 0.8531], ["O", "1a", 0.364, 0.8419, 0.1969], ["O", "1a", 0.3898, 0.4134, 0.3165], ["O", "1a", 0.6176, 0.987, 0.6927], ["O", "1a", 0.6713, 0.5768, 0.853], ["O", "1a", 0.8273, 0.3539, 0.1985], ["O", "1a", 0.9203, 0.9058, 0.3197]], "relaxed_in": "r²SCAN+U (U = 1 eV on uranium and 1.4 eV on Ti)", "starting_structure": "a calculated one from the Alexandria database"}, "ground_state": {"method": "r²SCAN+U", "program": "dft", "energy_above_hull_meV_per_atom": 29, "magnetic_order": "antiferromagnetic"}, "notes_on_the_results": {"notes": ["Electrons: 4.26 mₑ at 11° from a, 12.9 at 4° from b and 52 at 2° from the normal to the ab plane, with a harmonic mean of 9.05. Their density-of-states mass, with all bands and valleys, is 13.4 mₑ. At the edge's own wavevector, the next band of its spin lies 0.15 eV higher. Among the states within 0.1 eV of the edge, that vertical distance falls to about 0.01 eV.", "Holes: 10.3 mₑ along a, 51 at 20° from c and 620 normal to the ac plane, with a harmonic mean of 25.3. Their density-of-states mass, with all bands and valleys, is 18.1 mₑ. At the edge's own wavevector, the next band of its spin lies 0.53 eV lower. Among the states within 0.1 eV of the edge, that vertical distance falls to about 0.48 eV.", "The gap of these bands, 0.73 eV, is well under HSE06's, 1.60, so their edges may be other states than the real ones, or have other shapes.", "The magnetic cell is twice as large as the crystal's primitive cell. That folds the bands, so the next band can be the same one, brought from another wavevector.", "The remaining notes are on the crystal's structure and ground state.", "The crystal's structure is within 0.1 Å of space group C2.", "The crystal's relaxation began in space group I-4 with 12 atoms in the primitive cell, and didn't keep that symmetry."], "on_the_method": {"known_error": "We have no test on magnets or on bands as narrow as its electrons' and holes', whose masses depend strongly on the functional and the U, and whose real carriers often hop as small polarons."}}, "run_times": {"this_property": ["r²SCAN+U single point with band energies, 6 runs (24 atoms, 162 k-points, spin-polarised): from 6.3 min (bands at 34 k-points) to 22 min (bands at 320 k-points) on 16 vCPUs (Intel Xeon), summing to 72 min.", "BoltzTraP2, band interpolation and Boltzmann transport (24 atoms, 20 bands, 396 irreducible k-points): 10 s on 4 vCPUs (AMD EPYC).", "Together these used 19 vCPU-hours."]}}